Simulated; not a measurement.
{"formula": "Ba2Sr", "space_group": "I4/mmm", "property": "relaxed structure and formation energy", "method": {"name": "r²SCAN", "program": "dft", "known_error": "On alloys and other crystals with few anions or none in our tests, it missed measured formation enthalpies by 0.05 eV per atom and volumes by 1.5% on average. Its competing phases and elements may have used any of our builds. Put on one zero, their energies agreed within 0.13 meV per atom in nine of ten, but about one magnetic run in fifty ended in another state."}, "notes": ["A learned potential took the relaxation's first steps, and DFT finished it. No distortion of lower symmetry was looked for, except any that an order of spins or orbitals brings, so the crystal may be unstable against one.", "The hull is built from a list of measured and predicted phases of these elements, in the same method. Most of those were relaxed by a learned potential and then loosely by DFT, which in a few left the potential's cell as it was.", "The states at the Fermi level are averaged over about 0.1 eV.", "The formation energy is relative to bcc Ba and fcc Sr (ferromagnetic in r²SCAN, unlike the real metal; the moments lower that metal by about 8 meV per Sr atom)."], "caution": "Some of these results are doubtful; see the notes after them.", "structure": {"cell": {"a": 5.009, "c": 15.309}, "sites": [["Ba", "4e", 0, 0, 0.3381], ["Sr", "2a", 0, 0, 0]], "relaxed_in": "r²SCAN", "before_relaxation": {"source": "a calculated one from the Open Quantum Materials Database", "space_group": "I4/mmm", "cell": {"a": 4.886, "c": 14.999}, "sites": [["Ba", "4e", 0, 0, 0.3373], ["Sr", "2a", 0, 0, 0]]}}, "values": {"formation_energy_eV_per_atom": -0.017, "energy_above_hull_meV_per_atom": 1, "cohesive_energy_eV_per_atom": 1.97, "band_gap_eV": 0.0, "states_at_fermi_level_per_eV_per_atom": 0.74, "unenhanced_sommerfeld_coefficient_mJ_per_K2_per_mol_of_atoms": 1.76, "density_g_per_cm3": 3.13, "volume_Å3_per_atom": 64.01, "magnetic_order": "ferromagnetic", "kind_of_order_is_decided_in_this_method": true, "net_moment_μB_per_formula_unit": 0.13, "dimensions_of_bonding": 3, "is_polar": false, "nearest_neighbours_Å": {"Ba–Sr": 4.32}, "neighbours": {"Ba": "4 Sr at 4.32 Å and 9 Ba (4 at 4.45, 1 at 4.96 and 4 at 5.01 Å)", "Sr": "8 Ba at 4.32 Å [cube]"}, "lowest_mixture_of_other_formulas": [{"formula": "Ba13Sr2", "space_group": "P-1", "share_of_atoms": 0.753, "formation_energy_eV_per_atom": -0.022, "structure_is_from": "Alexandria"}, {"formula": "BaSr17", "space_group": "C2/m", "share_of_atoms": 0.247, "formation_energy_eV_per_atom": -0.006, "structure_is_by_analogy": true}], "energy_above_that_mixture_meV_per_atom": 1}, "notes_on_the_results": {"notes": ["Learned potentials relaxed some other structures of this formula and put them higher, and DFT didn't calculate them. The nearest are in space groups Fd-3m, R-3m and P6_3/mmc, and are estimated to lie about 135, 135 and 135 meV per atom higher.", "The relaxed crystal is itself among the listed phases, one from OQMD.", "DFT often gives a metal weak moments that the real one lacks, so this one's may not be real."]}, "run_times": {"relaxation_and_ground_state": ["The learned potential PET-MAD, first guess at the structure, which DFT may not use (3 atoms): 15 s on 4 vCPUs (Intel Xeon).", "r²SCAN single point, 11 runs: from 6 s (3 atoms, 200 k-points, light settings) to 31 s (6 atoms, 100 k-points, spin-polarised, light settings) on 4 vCPUs (AMD EPYC), summing to 3.6 min.", "r²SCAN single point, 2 runs (6 atoms, 144 k-points, spin-polarised, light settings): 12 to 15 s each on 16 vCPUs (AMD EPYC).", "r²SCAN relaxation, 2 runs (3 atoms, 243 k-points): 15 s (6 steps) and 26 s (spin-polarised, 5 steps) on 4 vCPUs (AMD EPYC).", "r²SCAN relaxation, 4 runs: from 6 s (3 atoms, 1,200 k-points, 4 steps) to 22 s (3 atoms, 1,125 k-points, spin-polarised, 4 steps) on 16 vCPUs (AMD EPYC), summing to 60 s.", "r²SCAN single point with band energies (3 atoms, 1,125 k-points, bands at 127 k-points, spin-polarised): 18 s on 16 vCPUs (AMD EPYC).", "Together these used 46 vCPU-minutes."]}}